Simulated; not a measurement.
{"formula": "Mo5Cr4", "space_group": "I4/mmm", "property": "electric field gradients and quadrupole couplings", "method": {"name": "r²SCAN", "program": "dft", "known_error": "In our tests on 74 crystals, none a known magnet or with a U, 83 quadrupole couplings lay typically 10% from the measured ones, but small ones can be far off, and in four salts with nearly degenerate d orbitals Fe's Mössbauer splittings were mostly 1.6 to 3 times too large."}, "notes": ["The gradients are for atoms at rest. Vzz is the tensor's principal value of largest size. A coupling is the size of eQVzz/h, for the isotope's tabulated quadrupole moment Q (Stone, IAEA, INDC(NDS)-0833, 2021). A site's number counts its element's sites in the structure's order.", "The gradients are those of the magnetic state, whose order, uneven filling of the orbitals or slight distortion can give a site a gradient or an asymmetry that the structure's symmetry forbids. Where it makes a site's atoms differ, the largest is given. An NQR line leaves out the hyperfine field of that order, which would split it.", "The remaining notes are on the crystal's structure and ground state.", "r²SCAN puts the magnetic metals Cr, Fe and Co too low in energy beside many of their compounds, so one that has been made can seem unstable, most of all where that element is among its competing phases.", "r²SCAN can give a metal moments that are too large, or that the real one lacks, and can choose the wrong order."], "caution": "Some of these results are doubtful; see the notes after them.", "structure": {"cell": {"a": 9.196, "c": 3.081}, "sites": [["Mo", "2a", 0, 0, 0], ["Mo", "8h", 0.3309, 0.3309, 0], ["Cr", "8i", 0.3375, 0, 0]], "relaxed_in": "r²SCAN", "starting_structure": "a calculated one from the Alexandria database"}, "values": {"sites": {"Mo1": {"Vzz_1e21_V_per_m2": -1.47, "asymmetry": 0.0, "isotope": "95Mo", "quadrupole_coupling_size_MHz": 0.78, "highest_NQR_line_MHz": 0.234}, "Mo2": {"Vzz_1e21_V_per_m2": -1.61, "asymmetry": 0.69, "isotope": "95Mo", "quadrupole_coupling_size_MHz": 0.856, "highest_NQR_line_MHz": 0.239}, "Cr": {"Vzz_1e21_V_per_m2": -1.57, "asymmetry": 0.96, "Vzz_axis": "at right angles to c", "isotope": "53Cr", "quadrupole_coupling_size_MHz": 5.69, "highest_NQR_line_MHz": 3.25}}}, "ground_state": {"method": "r²SCAN", "program": "dft", "energy_above_hull_meV_per_atom": 131, "magnetic_order": "antiferromagnetic"}, "notes_on_the_results": {"notes": ["By Löwdin's projections, Cr's d orbitals hold 5.04 electrons, and dxy + dx²−y² − (dxz + dyz)/2 − dz² is −0.03, with z along the axis of Vzz. These counts move charge from anions to cations, so they compare only between sites with like neighbours, and to about 0.03 electron. A positive imbalance makes Vzz more positive, but uneven p orbitals, which aren't counted, often outweigh it.", "At Mo1 and Mo2, a coarser mesh of k-points may change the gradient by up to a quarter, or by 0.04 × 10²¹ V/m² where it is small.", "Where the asymmetry is near 1, Vzz's sign and axis say little."]}, "run_times": {"this_property": ["r²SCAN single point with electric field gradients, 2 runs (18 atoms, spin-polarised): 41 s (700 k-points) and 48 s (352 k-points) on 16 vCPUs.", "r²SCAN single point (18 atoms, 352 k-points, spin-polarised): 32 s on 16 vCPUs (AMD EPYC).", "Together these used 32 vCPU-minutes."]}}